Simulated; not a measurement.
{"material": "Ni(001) on MoO₃(100) (molybdite structure)", "family": "metal films on oxides and halides", "design": {"metal": "Ni(001)", "substrate": "MoO3(100)"}, "interface": "Ni(001) on MoO₃(100) (molybdite structure)", "metal_structure": "fcc", "model": "A clean film on a clean face, at 0 K. It is strained to a common cell with at least six of its atoms to a layer, and never to a smaller one or a multiple of that, even where the two lattices match, so it usually meets the face at many different sites. The work of adhesion is the work to part them, or twice the metal's surface energy if that is less. The contact angle follows from it by the Young–Dupré equation.", "method": "r²SCAN+rVV10 with PAW at 450 eV, in the DFT code. The learned potential PET-MAD searched for the face's reconstruction and the film's placing, and DFT relaxed the lowest that it found, with the ceramic's lower half held and the film's outer layers rigid. There is no dipole correction. Each material's crystal and surface energy, and an insulator's band edges, were calculated once beforehand, and aren't among this design's timed runs.", "check_against_measurements": {"summary": "The work of adhesion was compared with published wetting, mostly read at second hand (Harding 1970, Ogino 1973, Li 1992, Gladkikh 2015, and others). Nearly all is of liquid drops, whose works were divided by 0.78, the median ratio of the liquids' measured tensions to the calculated surface energies. On 46 pairs, changes were 0.73 J/m² off, against 0.84 for predicting none, but changes of substrate alone were no better than predicting none, and Fe, Co and Ni on silica came out about 1 J/m² too low. So the least change is supported only for a change of metal. A single contact angle, fitted to all pairs, does better, at 0.60. Pairs that reacted in the laboratory were left out, though some are allowed here, such as Ti on MgO. The angle was not scored, and the height and the barrier are unchecked. Three pairs that were found later, on Y₂O₃ and BaTiO₃, were missed by 0.4 to 0.6 J/m², and leave those figures nearly as they are. Only 16 of the listed crystals were compared, so the rest are unchecked, as are films of Sb, Bi and compounds.", "properties": {"work of adhesion": {"bar": "missed, with an error in a change of 0.73 J/m² where at most 0.45 was allowed, and 73% of signs right where 80% were needed", "least_change_taken_as_resolved": "0.8 J/m²"}}, "failed": {"a work of adhesion's change between two substrates": "an error in a change of 0.68 J/m², against a bar of 0.45 and 0.60 for predicting no change"}}, "warnings": ["A barrier below about 1 eV may be no barrier at all, since r²SCAN's Fermi level stops near its own conduction edge, which lies up to 0.8 eV below HSE06's.", "The pair was screened for reactions by a potential with no spin, which can miss this metal's.", "There is no Hubbard U, and no spin unless the metal is a magnet, so electrons that pass to the oxide's cations are poorly described."], "work_of_adhesion_J_per_m2": 1.55, "work_to_part_J_per_m2": 1.55, "work_to_part_before_sides_relax_J_per_m2": 2.55, "work_to_part_by_PET_MAD_J_per_m2": 1.25, "given_back_as_sides_relax_J_per_m2": {"film": 0.06, "ceramic": 0.93}, "contact_angle_degrees": 118, "metal_surface_energy_J_per_m2": 2.91, "ceramic_surface_energy_mean_of_both_faces_J_per_m2": 0.21, "first_layer_above_highest_ceramic_atom_angstrom": 1.46, "first_layer_to_nearest_ceramic_atom": {"Ni–O": {"least_angstrom": 1.86, "mean_angstrom": 2.09, "film_atoms": 12, "film_atoms_near_the_least": 10, "near_means_within_angstrom": 0.35}, "Ni–Mo": {"least_angstrom": 3.39, "mean_angstrom": 3.62, "film_atoms": 12, "film_atoms_near_the_least": 10, "near_means_within_angstrom": 0.35}}, "in_the_top_angstrom_of_a_cell_of_the_bare_face": "1 O", "area_angstrom2": 71.8, "film_principal_strains": [0.0347, -0.0376], "angle_as_laid_between_film_shortest_in_plane_bond_and_face_shortest_repeat_degrees": 14.9, "k_mesh": [5, 2, 1], "electron_barrier_with_HSE06_edges_eV": 0.38, "ceramic_HSE06_gap_on_its_mesh_eV": 3.27, "barrier_range_over_the_middle_atoms_eV": 0.67, "barrier_definition": "The bulk's HSE06 conduction edge, lined up on the electrostatic potential at the slab's middle atoms, less the slab's r²SCAN+rVV10 Fermi level. The range is the span of those atoms' line-ups. That span is between single sites of a thin, relaxed slab, and isn't the mean's error. In 173 test designs the innermost atoms alone moved the mean by at most about 0.25 eV.", "bulk_HSE06_and_r2SCAN_edges_seconds_on_16_CPUs": 131, "crystals": ["MoO₃ is indexed in Pnma, with a = 13.792 Å, b = 3.677 Å, c = 3.905 Å, as DFT relaxed it."], "structure_relaxed_by_PET_MAD": {"cell_angstrom": [[3.677, 3.905, 0.0], [-11.03, 7.81, 0.0], [0.0, 0.0, 30.976]], "elements": ["O", "O", "O", "O", "O", "Mo", "Mo", "Mo", "Mo", "Mo", "O", "O", "O", "O", "O", "O", "O", "O", "O", "O", "O", "O", "O", "O", "O", "O", "O", "O", "O", "O", "Mo", "Mo", "Mo", "Mo", "Mo", "O", "O", "O", "O", "O", "O", "O", "O", "O", "O", "Mo", "Mo", "Mo", "Mo", "Mo", "O", "O", "O", "O", "O", "O", "O", "O", "O", "O", "O", "O", "O", "O", "O", "O", "O", "O", "O", "O", "Mo", "Mo", "Mo", "Mo", "Mo", "O", "O", "O", "O", "O", "Ni", "Ni", "Ni", "Ni", "Ni", "Ni", "Ni", "Ni", "Ni", "Ni", "Ni", "Ni", "Ni", "Ni", "Ni", "Ni", "Ni", "Ni", "Ni", "Ni", "Ni", "Ni", "Ni", "Ni", "Ni", "Ni", "Ni", "Ni", "Ni", "Ni", "Ni", "Ni", "Ni", "Ni", "Ni", "Ni", "Ni", "Ni", "Ni", "Ni", "Ni", "Ni", "Ni", "Ni", "Ni", "Ni", "Ni", "Ni"], "positions_angstrom": [[-8.274, 5.991, 5.5], [-0.921, 5.991, 5.5], [-4.598, 5.991, 5.5], [-8.274, 9.896, 5.5], [-0.921, 2.086, 5.5], [-8.274, 6.155, 7.159], [-0.921, 6.155, 7.159], [-4.598, 6.155, 7.159], [-8.274, 10.06, 7.159], [-0.921, 2.25, 7.159], [-4.598, 7.89, 7.38], [-0.921, 3.985, 7.38], [-4.598, 3.985, 7.38], [-8.274, 7.89, 7.38], [2.755, 3.985, 7.38], [-6.436, 9.761, 7.696], [-2.76, 5.856, 7.696], [-6.436, 5.856, 7.696], [0.917, 1.951, 7.696], [0.917, 5.856, 7.696], [-4.597, 9.764, 9.528], [-0.921, 5.858, 9.528], [-4.597, 5.858, 9.528], [-8.274, 9.764, 9.528], [-0.921, 1.953, 9.528], [-10.112, 7.731, 9.838], [-2.759, 7.731, 9.838], [-6.436, 7.731, 9.838], [0.918, 3.826, 9.838], [-2.759, 3.826, 9.838], [-6.435, 9.46, 10.062], [-2.759, 5.555, 10.062], [-6.435, 5.555, 10.062], [0.918, 1.65, 10.062], [0.918, 5.555, 10.062], [-6.434, 9.628, 11.723], [-2.758, 5.723, 11.723], [-6.434, 5.723, 11.723], [0.919, 1.818, 11.723], [0.919, 5.723, 11.723], [-8.269, 7.648, 12.537], [-4.594, 3.782, 12.567], [-4.59, 7.661, 12.562], [2.766, 3.78, 12.515], [-0.932, 3.795, 12.529], [-8.277, 7.5, 14.189], [-4.578, 3.627, 14.218], [-4.598, 7.518, 14.214], [2.762, 3.596, 14.166], [-0.912, 3.616, 14.179], [-4.61, 9.653, 14.444], [-0.886, 5.786, 14.456], [-4.593, 5.768, 14.467], [-8.253, 9.658, 14.395], [-0.928, 1.872, 14.4], [-6.446, 7.764, 14.84], [-2.733, 3.926, 14.841], [-2.752, 7.783, 14.86], [-10.104, 7.81, 14.813], [0.923, 3.868, 14.791], [-8.315, 7.724, 16.615], [-4.564, 3.888, 16.67], [-4.618, 7.748, 16.664], [2.758, 3.854, 16.461], [-0.855, 3.87, 16.637], [-6.476, 9.784, 16.89], [-2.724, 5.929, 16.973], [-6.452, 5.901, 16.948], [0.935, 1.982, 17.096], [-2.728, 2.048, 16.846], [-6.46, 8.053, 17.027], [-2.713, 4.186, 17.035], [-2.752, 8.068, 17.022], [-10.14, 8.048, 17.022], [0.97, 4.224, 17.004], [-6.594, 7.855, 18.825], [-2.549, 3.957, 18.83], [-2.748, 7.878, 18.825], [-10.38, 7.643, 18.777], [1.242, 4.217, 18.79], [-2.423, 9.021, 20.288], [-3.048, 6.717, 20.269], [-0.0, 8.343, 20.277], [-4.85, 9.674, 20.434], [-1.792, 11.298, 20.28], [-6.694, 12.619, 20.295], [-7.284, 10.346, 20.238], [-4.21, 11.952, 20.256], [-9.211, 13.207, 20.26], [-9.81, 10.926, 20.277], [-11.648, 13.878, 20.436], [-8.611, 15.502, 20.259], [-0.895, 9.825, 21.972], [-1.505, 7.558, 22.038], [-2.165, 5.274, 22.026], [-3.309, 10.472, 22.031], [-3.968, 8.185, 22.037], [-5.169, 13.426, 21.967], [-5.768, 11.155, 22.024], [-6.435, 8.875, 22.026], [-7.652, 14.037, 21.972], [-8.25, 11.776, 22.021], [-10.068, 14.682, 22.032], [-10.734, 12.398, 22.024], [-2.429, 9.011, 23.743], [-3.042, 6.733, 23.743], [0.022, 8.36, 23.743], [-4.88, 9.662, 23.743], [-1.817, 11.289, 23.743], [-6.719, 12.59, 23.743], [-7.332, 10.312, 23.743], [-4.268, 11.94, 23.743], [-9.17, 13.241, 23.743], [-9.782, 10.963, 23.743], [-11.621, 13.892, 23.743], [-8.557, 15.519, 23.743], [-0.897, 9.824, 25.476], [-1.51, 7.546, 25.476], [-2.123, 5.268, 25.476], [-3.348, 10.475, 25.476], [-3.961, 8.197, 25.476], [-5.187, 13.404, 25.476], [-5.8, 11.126, 25.476], [-6.412, 8.848, 25.476], [-7.638, 14.055, 25.476], [-8.25, 11.777, 25.476], [-10.089, 14.706, 25.476], [-10.702, 12.428, 25.476]]}, "structure_relaxed_by_DFT": {"cell_angstrom": [[3.677, 3.905, 0.0], [-11.03, 7.81, 0.0], [0.0, 0.0, 30.976]], "elements": ["O", "O", "O", "O", "O", "Mo", "Mo", "Mo", "Mo", "Mo", "O", "O", "O", "O", "O", "O", "O", "O", "O", "O", "O", "O", "O", "O", "O", "O", "O", "O", "O", "O", "Mo", "Mo", "Mo", "Mo", "Mo", "O", "O", "O", "O", "O", "O", "O", "O", "O", "O", "Mo", "Mo", "Mo", "Mo", "Mo", "O", "O", "O", "O", "O", "O", "O", "O", "O", "O", "O", "O", "O", "O", "O", "O", "O", "O", "O", "O", "Mo", "Mo", "Mo", "Mo", "Mo", "O", "O", "O", "O", "O", "Ni", "Ni", "Ni", "Ni", "Ni", "Ni", "Ni", "Ni", "Ni", "Ni", "Ni", "Ni", "Ni", "Ni", "Ni", "Ni", "Ni", "Ni", "Ni", "Ni", "Ni", "Ni", "Ni", "Ni", "Ni", "Ni", "Ni", "Ni", "Ni", "Ni", "Ni", "Ni", "Ni", "Ni", "Ni", "Ni", "Ni", "Ni", "Ni", "Ni", "Ni", "Ni", "Ni", "Ni", "Ni", "Ni", "Ni", "Ni"], "positions_angstrom": [[-8.274, 5.991, 5.5], [-0.921, 5.991, 5.5], [-4.598, 5.991, 5.5], [-8.274, 9.896, 5.5], [-0.921, 2.086, 5.5], [-8.274, 6.155, 7.159], [-0.921, 6.155, 7.159], [-4.598, 6.155, 7.159], [-8.274, 10.06, 7.159], [-0.921, 2.25, 7.159], [-4.598, 7.89, 7.38], [-0.921, 3.985, 7.38], [-4.598, 3.985, 7.38], [-8.274, 7.89, 7.38], [2.755, 3.985, 7.38], [-6.436, 9.761, 7.696], [-2.76, 5.856, 7.696], [-6.436, 5.856, 7.696], [0.917, 1.951, 7.696], [0.917, 5.856, 7.696], [-4.597, 9.764, 9.528], [-0.921, 5.858, 9.528], [-4.597, 5.858, 9.528], [-8.274, 9.764, 9.528], [-0.921, 1.953, 9.528], [-10.112, 7.731, 9.838], [-2.759, 7.731, 9.838], [-6.436, 7.731, 9.838], [0.918, 3.826, 9.838], [-2.759, 3.826, 9.838], [-6.435, 9.46, 10.062], [-2.759, 5.555, 10.062], [-6.435, 5.555, 10.062], [0.918, 1.65, 10.062], [0.918, 5.555, 10.062], [-6.434, 9.628, 11.723], [-2.758, 5.723, 11.723], [-6.434, 5.723, 11.723], [0.919, 1.818, 11.723], [0.919, 5.723, 11.723], [-8.261, 7.649, 12.479], [-4.593, 3.786, 12.502], [-4.597, 7.662, 12.504], [2.764, 3.782, 12.46], [-0.93, 3.797, 12.476], [-8.278, 7.528, 14.138], [-4.581, 3.664, 14.162], [-4.599, 7.55, 14.163], [2.762, 3.624, 14.12], [-0.911, 3.652, 14.134], [-4.618, 9.657, 14.37], [-0.876, 5.798, 14.38], [-4.602, 5.77, 14.392], [-8.258, 9.668, 14.328], [-0.929, 1.89, 14.34], [-6.452, 7.738, 14.788], [-2.732, 3.916, 14.784], [-2.752, 7.751, 14.792], [-10.111, 7.792, 14.748], [0.927, 3.855, 14.743], [-8.329, 7.743, 16.535], [-4.582, 3.871, 16.562], [-4.597, 7.772, 16.566], [2.768, 3.876, 16.403], [-0.86, 3.886, 16.568], [-6.462, 9.762, 16.89], [-2.743, 5.88, 16.982], [-6.433, 5.871, 16.916], [0.937, 1.974, 17.065], [-2.728, 2.008, 16.832], [-6.466, 8.006, 16.968], [-2.727, 4.109, 16.985], [-2.755, 8.013, 16.973], [-10.144, 8.007, 16.984], [0.963, 4.147, 16.968], [-6.62, 7.84, 18.794], [-2.574, 3.905, 18.806], [-2.76, 7.883, 18.78], [-10.392, 7.666, 18.753], [1.23, 4.216, 18.768], [-2.414, 9.029, 20.264], [-3.059, 6.718, 20.243], [-0.007, 8.366, 20.247], [-4.857, 9.676, 20.378], [-1.797, 11.292, 20.237], [-6.694, 12.637, 20.286], [-7.311, 10.346, 20.193], [-4.235, 11.959, 20.222], [-9.184, 13.218, 20.216], [-9.814, 10.919, 20.258], [-11.656, 13.89, 20.374], [-8.598, 15.515, 20.226], [-0.898, 9.832, 21.972], [-1.502, 7.561, 21.995], [-2.15, 5.284, 21.988], [-3.326, 10.475, 21.989], [-3.976, 8.194, 21.99], [-5.158, 13.425, 21.966], [-5.77, 11.15, 21.979], [-6.429, 8.88, 21.98], [-7.664, 14.05, 21.97], [-8.254, 11.784, 21.981], [-10.077, 14.688, 21.985], [-10.736, 12.417, 21.973], [-2.431, 9.019, 23.735], [-3.044, 6.741, 23.735], [0.02, 8.368, 23.735], [-4.882, 9.67, 23.735], [-1.818, 11.297, 23.735], [-6.72, 12.599, 23.735], [-7.333, 10.321, 23.735], [-4.269, 11.948, 23.735], [-9.171, 13.25, 23.735], [-9.784, 10.972, 23.735], [-11.622, 13.9, 23.735], [-8.559, 15.528, 23.735], [-0.899, 9.832, 25.468], [-1.512, 7.554, 25.468], [-2.124, 5.276, 25.468], [-3.35, 10.483, 25.468], [-3.963, 8.205, 25.468], [-5.188, 13.412, 25.468], [-5.801, 11.134, 25.468], [-6.414, 8.856, 25.468], [-7.639, 14.063, 25.468], [-8.252, 11.785, 25.468], [-10.09, 14.714, 25.468], [-10.703, 12.436, 25.468]]}, "notes_on_the_results": {"warnings": ["The ceramic itself would cleave for less than the work of adhesion, at 0.42 J/m²."]}, "run_times": ["search of a film's placings with PET-MAD (128 atoms): 170 s on 16 vCPUs (AMD EPYC).", "r²SCAN+rVV10 relaxation of a slab (128 atoms): 830 s on 60 vCPUs (Intel Xeon).", "r²SCAN+rVV10 relaxation of a slab, 4 runs (48 to 80 atoms): 40 to 390 s each on 16 vCPUs (AMD EPYC, Intel Xeon).", "r²SCAN+rVV10 levels of a slab (128 atoms): 229 s on 60 vCPUs (Intel Xeon)."]}